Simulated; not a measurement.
{"formula": "Nb3Mn8Ir", "space_group": "P3m1", "property": "electric field gradients and quadrupole couplings", "method": {"name": "r²SCAN", "program": "dft", "known_error": "These runs use the DFT code's usual PAW data, as the ground state did."}, "notes": ["The gradients are for atoms at rest. Vzz is the tensor's principal value of largest size. A coupling is the size of eQVzz/h, for the isotope's tabulated quadrupole moment Q (Stone, IAEA, INDC(NDS)-0833, 2021). A site's number counts its element's sites in the structure's order.", "Spin–orbit coupling is left out, which can move the gradients at and beside Ir. In our tests it moved some heavy elements' by next to nothing, and Bi's in Bi₂Se₃ by over half.", "The remaining notes are on the crystal's structure and ground state.", "A non-collinear magnetic order, of which none was calculated, may be lower.", "r²SCAN can give a metal moments that are too large, or that the real one lacks, and can choose the wrong order.", "r²SCAN's large moments on Mn made several metals' volumes over 5% too large in our tests."], "caution": "Some of these results are doubtful; see the notes after them.", "values": {"sites": {"Nb1": {"Vzz_1e21_V_per_m2": -4.55, "asymmetry": 0.83, "isotope": "93Nb", "quadrupole_coupling_size_MHz": 35.2, "highest_NQR_line_MHz": 5.52}, "Nb2": {"Vzz_1e21_V_per_m2": 3.31, "asymmetry": 0.95, "isotope": "93Nb", "quadrupole_coupling_size_MHz": 25.6, "highest_NQR_line_MHz": 3.93}, "Nb3": {"Vzz_1e21_V_per_m2": -4.02, "asymmetry": 0.89, "isotope": "93Nb", "quadrupole_coupling_size_MHz": 31.1, "highest_NQR_line_MHz": 4.84}, "Mn1": {"Vzz_1e21_V_per_m2": -3.72, "asymmetry": 0.32, "isotope": "55Mn", "quadrupole_coupling_size_MHz": 29.7, "highest_NQR_line_MHz": 8.75}, "Mn2": {"Vzz_1e21_V_per_m2": -3.35, "asymmetry": 0.66, "isotope": "55Mn", "quadrupole_coupling_size_MHz": 26.8, "highest_NQR_line_MHz": 7.49}, "Mn3": {"Vzz_1e21_V_per_m2": -1.24, "asymmetry": 0.64, "isotope": "55Mn", "quadrupole_coupling_size_MHz": 9.86, "highest_NQR_line_MHz": 2.77}, "Mn4": {"Vzz_1e21_V_per_m2": 2.2, "asymmetry": 0.95, "isotope": "55Mn", "quadrupole_coupling_size_MHz": 17.6, "highest_NQR_line_MHz": 4.68}, "Ir": {"Vzz_1e21_V_per_m2": -4.33, "asymmetry": 0.84, "Vzz_axis": "at 56° to its shortest bond (to Mn)", "isotope": "191Ir", "quadrupole_coupling_size_MHz": 85.4, "highest_NQR_line_MHz": 47.5}}}, "structure": {"cell": {"a": 4.988, "c": 7.952}, "sites": [["Nb", "1a", 0, 0, 0], ["Nb", "1a", 0, 0, 0.3598], ["Nb", "1b", "1/3", "2/3", 0.5118], ["Mn", "1c", "2/3", "1/3", 0.434], ["Mn", "1c", "2/3", "1/3", 0.9346], ["Mn", "3d", 0.4941, 0.5059, 0.183], ["Mn", "3d", 0.839, 0.161, 0.6871], ["Ir", "1b", "1/3", "2/3", 0.8697]], "relaxed_in": "r²SCAN", "starting_structure": "a calculated one from the Alexandria database"}, "ground_state": {"method": "r²SCAN", "program": "dft", "energy_above_hull_meV_per_atom": 68, "magnetic_order": "antiferromagnetic"}, "notes_on_the_results": {"notes": ["By Löwdin's projections in the DFT code, Ir's d orbitals hold 8.02 electrons, and dxy + dx²−y² − (dxz + dyz)/2 − dz² is +0.01, with z along the axis of Vzz. These counts move charge from anions to cations, so they compare only between sites with like neighbours, and to about 0.03 electron. A positive imbalance makes Vzz more positive, but uneven p orbitals, which aren't counted, often outweigh it.", "The gradient at Ir is less sure than the known error says.", "At Nb1, Nb2, Nb3, Mn1, Mn2, Mn3 and Mn4, a coarser mesh of k-points may change the gradient by up to a quarter, or by 0.04 × 10²¹ V/m² where it is small.", "The gradients are those of the magnetic state, whose order, uneven filling of the orbitals or slight distortion can give a site a gradient or an asymmetry that the structure's symmetry forbids. Where it makes a site's atoms differ, the largest is given. Vzz runs from −1.24 to −1.16 at Mn3 and from +1.74 to +2.20 at Mn4. An NQR line leaves out the hyperfine field of that order, which would split it.", "Where the asymmetry is near 1, Vzz's sign and axis say little.", "The remaining notes are on the crystal's structure and ground state.", "In its magnetic order, a distortion strains the crystal by up to 1.2% and shifts atoms by up to 0.08 Å, which is averaged out in the structure that is given."]}, "run_times": {"this_property": ["r²SCAN single point with electric field gradients (24 atoms, 540 k-points, spin-polarised): 12 min on 16 vCPUs (Intel Xeon).", "r²SCAN single point with electric field gradients on a coarser k-mesh as a check (24 atoms, 280 k-points, spin-polarised): 6.5 min on 16 vCPUs (Intel Xeon).", "r²SCAN single point (24 atoms, 400 k-points, spin-polarised): 8.8 min on 16 vCPUs (AMD EPYC).", "Together these used 7.3 vCPU-hours."]}}